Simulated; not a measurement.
{"material": "amorphous Zr₀.₈Sc₀.₂O₁.₉ on GaN", "family": "amorphous insulators on GaN and silicon carbide", "design": {"channel": "GaN", "host": "Zr", "guest": "Sc", "share": 0.2, "nitrogen": 0}, "what": "one periodic stack of amorphous Zr₀.₈Sc₀.₂O₁.₉ and GaN(0001), with two interfaces", "formula": "Ga120Sc8Zr32H18N120O85", "method": "Quenched from the melt with the learned potential PET-MAD, and partly relaxed in r²SCAN with the channel's inner planes held. The barriers use this stack's line-up, HSE06 edges for the channel, and dielectric-dependent PBE0 edges for the vibrating glass. The channel is two mirrored halves, whose backs are capped with hydrogen and face each other across a gap.", "check_against_measurements": {"summary": "Barriers for holes were compared with 18 photoemission values from three groups, mostly of simple oxides on GaN. A change of insulator within one group's values was 0.63 eV off, against 1.03 eV for predicting no change, but among the metal oxides alone it was hardly better than predicting no change. Barriers for electrons failed the same check (1.6 eV off, no better than no change), and oxynitrides, the interface's own dipole and the other properties are unchecked.", "properties": {"barrier for holes": {"bar": "missed, with an error in a change of 0.63 eV, where 0.5 was allowed and predicting no change gives 1.03", "least_change_taken_as_resolved": "0.65 eV"}}, "failed": {"barrier for electrons": "an error in a change of 1.63 eV, against a bar of 0.50 and 1.60 for predicting no change"}}, "known_limit": "Against 12 measured cases on GaN and SiC, ten of this method's conduction edges were within about 0.8 eV, as often high as low. MgO's was about 3 eV too low, and that of an oxide of Al and Ti 1.5 eV too high. So a change in the barrier for electrons between insulators was no better than predicting none.", "caveats": ["By our own rule, a cell is partly crystallised if its cations' strongest Bragg peak is over half a perfect crystal's. Glassy ones have 0.15 to 0.4 of it, and some lie between.", "The hybrid's gaps of these glasses can miss those of real films by about 2 eV either way. Silica's is 9.9 eV against a measured 8.9 (Afanas'ev and Stesmans, 2000), and MgO's barriers on GaN are 2.3 eV for holes and 0.1 for electrons, against a measured 1.2 and 2.8 (Supardan and colleagues, 2019)."], "against_photoemission": "This very pair wasn't compared. In the check's ZrO₂ on GaN, the insulator's conduction edge over the channel's valence edge is 0.32 eV below one group's measured value, and the barrier for holes is 0.75 eV above one group's measured value. This design may miss by another amount.", "quench_ps": 14.1, "partly_crystallised": false, "strongest_bragg_peak_of_the_cations": 0.285, "barriers_ev": {"electrons": 1.804, "holes": 0.766}, "r2scan_gap_at_one_k_point_ev": 2.323, "largest_force_left_ev_angstrom": 0.119, "structure_from_learned_potential": {"lattice_angstrom": [[9.567, 5.524, 0.0], [-9.567, 5.524, 0.0], [0.0, 0.0, 47.087]], "sites_fractional": [["Ga", 0.9951, 0.4957, 0.589], ["Ga", 0.172, 0.8308, 0.6021], ["Ga", 0.9929, 0.9936, 0.5944], ["Ga", 0.1667, 0.3258, 0.5983], ["Ga", 0.3274, 0.6567, 0.5943], ["Ga", 0.3285, 0.1631, 0.5955], ["Ga", 0.4965, 0.4958, 0.5966], ["Ga", 0.6584, 0.8291, 0.595], ["Ga", 0.5, 0.0034, 0.5942], ["Ga", 0.6603, 0.3298, 0.5957], ["Ga", 0.8341, 0.6658, 0.5958], ["Ga", 0.8287, 0.1597, 0.5961], ["N", 0.1626, 0.6645, 0.5831], ["N", 0.3283, 0.9956, 0.5831], ["N", 0.1614, 0.1619, 0.582], ["N", 0.3284, 0.492, 0.582], ["N", 0.4908, 0.8292, 0.5817], ["N", 0.496, 0.3298, 0.5818], ["N", 0.6642, 0.6634, 0.5829], ["N", 0.8266, 0.9947, 0.5812], ["N", 0.6677, 0.1679, 0.5815], ["N", 0.8279, 0.4943, 0.5816], ["N", 0.0065, 0.8316, 0.5836], ["N", 0.9998, 0.329, 0.5838], ["Ga", 0.1679, 0.6693, 0.5405], ["Ga", 0.3317, 0.9989, 0.5414], ["Ga", 0.1663, 0.1664, 0.5408], ["Ga", 0.3328, 0.4982, 0.5408], ["Ga", 0.4993, 0.8332, 0.5404], ["Ga", 0.4992, 0.3329, 0.5407], ["Ga", 0.6661, 0.6661, 0.5411], ["Ga", 0.8324, 0.9992, 0.5403], ["Ga", 0.667, 0.1671, 0.5404], ["Ga", 0.8308, 0.4991, 0.5398], ["Ga", 0.0023, 0.8334, 0.5417], ["Ga", 0.0005, 0.3308, 0.5406], ["N", 0.0, 0.5, 0.5271], ["N", 0.1667, 0.8333, 0.5271], ["N", 0.0, 0.0, 0.5271], ["N", 0.1667, 0.3333, 0.5271], ["N", 0.3333, 0.6667, 0.5271], ["N", 0.3333, 0.1667, 0.5271], ["N", 0.5, 0.5, 0.5271], ["N", 0.6667, 0.8333, 0.5271], ["N", 0.5, 0.0, 0.5271], ["N", 0.6667, 0.3333, 0.5271], ["N", 0.8333, 0.6667, 0.5271], ["N", 0.8333, 0.1667, 0.5271], ["Ga", 0.0, 0.5, 0.4856], ["Ga", 0.1667, 0.8333, 0.4856], ["Ga", 0.0, 0.0, 0.4856], ["Ga", 0.1667, 0.3333, 0.4856], ["Ga", 0.3333, 0.6667, 0.4856], ["Ga", 0.3333, 0.1667, 0.4856], ["Ga", 0.5, 0.5, 0.4856], ["Ga", 0.6667, 0.8333, 0.4856], ["Ga", 0.5, 0.0, 0.4856], ["Ga", 0.6667, 0.3333, 0.4856], ["Ga", 0.8333, 0.6667, 0.4856], ["Ga", 0.8333, 0.1667, 0.4856], ["N", 0.1667, 0.6667, 0.472], ["N", 0.3333, 1.0, 0.472], ["N", 0.1667, 0.1667, 0.472], ["N", 0.3333, 0.5, 0.472], ["N", 0.5, 0.8333, 0.472], ["N", 0.5, 0.3333, 0.472], ["N", 0.6667, 0.6667, 0.472], ["N", 0.8333, 1.0, 0.472], ["N", 0.6667, 0.1667, 0.472], ["N", 0.8333, 0.5, 0.472], ["N", 0.0, 0.8333, 0.472], ["N", 1.0, 0.3333, 0.472], ["Ga", 0.1667, 0.6667, 0.4304], ["Ga", 0.3333, 1.0, 0.4304], ["Ga", 0.1667, 0.1667, 0.4304], ["Ga", 0.3333, 0.5, 0.4304], ["Ga", 0.5, 0.8333, 0.4304], ["Ga", 0.5, 0.3333, 0.4304], ["Ga", 0.6667, 0.6667, 0.4304], ["Ga", 0.8333, 1.0, 0.4304], ["Ga", 0.6667, 0.1667, 0.4304], ["Ga", 0.8333, 0.5, 0.4304], ["Ga", 0.0, 0.8333, 0.4304], ["Ga", 1.0, 0.3333, 0.4304], ["N", 0.0, 0.5, 0.4168], ["N", 0.1667, 0.8333, 0.4168], ["N", 0.0, 0.0, 0.4168], ["N", 0.1667, 0.3333, 0.4168], ["N", 0.3333, 0.6667, 0.4168], ["N", 0.3333, 0.1667, 0.4168], ["N", 0.5, 0.5, 0.4168], ["N", 0.6667, 0.8333, 0.4168], ["N", 0.5, 0.0, 0.4168], ["N", 0.6667, 0.3333, 0.4168], ["N", 0.8333, 0.6667, 0.4168], ["N", 0.8333, 0.1667, 0.4168], ["Ga", 0.0, 0.5, 0.3752], ["Ga", 0.1667, 0.8333, 0.3752], ["Ga", 0.0, 0.0, 0.3752], ["Ga", 0.1667, 0.3333, 0.3752], ["Ga", 0.3333, 0.6667, 0.3752], ["Ga", 0.3333, 0.1667, 0.3752], ["Ga", 0.5, 0.5, 0.3752], ["Ga", 0.6667, 0.8333, 0.3752], ["Ga", 0.5, 0.0, 0.3752], ["Ga", 0.6667, 0.3333, 0.3752], ["Ga", 0.8333, 0.6667, 0.3752], ["Ga", 0.8333, 0.1667, 0.3752], ["N", 0.1667, 0.6667, 0.3616], ["N", 0.3333, 1.0, 0.3616], ["N", 0.1667, 0.1667, 0.3616], ["N", 0.3333, 0.5, 0.3616], ["N", 0.5, 0.8333, 0.3616], ["N", 0.5, 0.3333, 0.3616], ["N", 0.6667, 0.6667, 0.3616], ["N", 0.8333, 1.0, 0.3616], ["N", 0.6667, 0.1667, 0.3616], ["N", 0.8333, 0.5, 0.3616], ["N", 0.0, 0.8333, 0.3616], ["N", 1.0, 0.3333, 0.3616], ["H", 0.3333, 1.0, 0.34], ["H", 0.1667, 0.1667, 0.34], ["H", 0.3333, 0.5, 0.34], ["H", 0.5, 0.8333, 0.34], ["H", 0.6667, 0.6667, 0.34], ["H", 0.6667, 0.1667, 0.34], ["H", 0.8333, 0.5, 0.34], ["H", 0.0, 0.8333, 0.34], ["H", 1.0, 0.3333, 0.34], ["Ga", 0.0066, 0.5051, 0.9978], ["Ga", 0.1707, 0.8366, 0.9982], ["Ga", 0.0058, 0.0035, 0.0], ["Ga", 0.1734, 0.3352, 0.0006], ["Ga", 0.3376, 0.6631, 0.0006], ["Ga", 0.3375, 0.1713, 0.0011], ["Ga", 0.5069, 0.5024, 0.0014], ["Ga", 0.6686, 0.8359, 0.9995], ["Ga", 0.5031, 0.0023, 0.0009], ["Ga", 0.6694, 0.3345, 0.0013], ["Ga", 0.8361, 0.6686, 0.0008], ["Ga", 0.8374, 0.171, 0.0003], ["N", 0.1721, 0.6699, 0.0123], ["N", 0.336, 0.0014, 0.0133], ["N", 0.1683, 0.1682, 0.0144], ["N", 0.3387, 0.4999, 0.0146], ["N", 0.502, 0.834, 0.0135], ["N", 0.5045, 0.3353, 0.0147], ["N", 0.6708, 0.6718, 0.0141], ["N", 0.8365, 0.0028, 0.0128], ["N", 0.6697, 0.1679, 0.0143], ["N", 0.8394, 0.5021, 0.0129], ["N", 0.0041, 0.835, 0.0135], ["N", 0.0055, 0.3387, 0.013], ["Ga", 0.1671, 0.6672, 0.0544], ["Ga", 0.3332, 0.9997, 0.0549], ["Ga", 0.1666, 0.1668, 0.0554], ["Ga", 0.3339, 0.4998, 0.0556], ["Ga", 0.5005, 0.8333, 0.0551], ["Ga", 0.5004, 0.3334, 0.0557], ["Ga", 0.6673, 0.6676, 0.0553], ["Ga", 0.8338, 0.0003, 0.0547], ["Ga", 0.6671, 0.1667, 0.0554], ["Ga", 0.8348, 0.5004, 0.0548], ["Ga", 0.001, 0.8338, 0.0549], ["Ga", 0.0009, 0.3346, 0.0547], ["N", 0.0, 0.5, 0.0687], ["N", 0.1667, 0.8333, 0.0687], ["N", 0.0, 0.0, 0.0687], ["N", 0.1667, 0.3333, 0.0687], ["N", 0.3333, 0.6667, 0.0687], ["N", 0.3333, 0.1667, 0.0687], ["N", 0.5, 0.5, 0.0687], ["N", 0.6667, 0.8333, 0.0687], ["N", 0.5, 0.0, 0.0687], ["N", 0.6667, 0.3333, 0.0687], ["N", 0.8333, 0.6667, 0.0687], ["N", 0.8333, 0.1667, 0.0687], ["Ga", 0.0, 0.5, 0.1103], ["Ga", 0.1667, 0.8333, 0.1103], ["Ga", 0.0, 0.0, 0.1103], ["Ga", 0.1667, 0.3333, 0.1103], ["Ga", 0.3333, 0.6667, 0.1103], ["Ga", 0.3333, 0.1667, 0.1103], ["Ga", 0.5, 0.5, 0.1103], ["Ga", 0.6667, 0.8333, 0.1103], ["Ga", 0.5, 0.0, 0.1103], ["Ga", 0.6667, 0.3333, 0.1103], ["Ga", 0.8333, 0.6667, 0.1103], ["Ga", 0.8333, 0.1667, 0.1103], ["N", 0.1667, 0.6667, 0.1239], ["N", 0.3333, 1.0, 0.1239], ["N", 0.1667, 0.1667, 0.1239], ["N", 0.3333, 0.5, 0.1239], ["N", 0.5, 0.8333, 0.1239], ["N", 0.5, 0.3333, 0.1239], ["N", 0.6667, 0.6667, 0.1239], ["N", 0.8333, 1.0, 0.1239], ["N", 0.6667, 0.1667, 0.1239], ["N", 0.8333, 0.5, 0.1239], ["N", 0.0, 0.8333, 0.1239], ["N", 1.0, 0.3333, 0.1239], ["Ga", 0.1667, 0.6667, 0.1655], ["Ga", 0.3333, 1.0, 0.1655], ["Ga", 0.1667, 0.1667, 0.1655], ["Ga", 0.3333, 0.5, 0.1655], ["Ga", 0.5, 0.8333, 0.1655], ["Ga", 0.5, 0.3333, 0.1655], ["Ga", 0.6667, 0.6667, 0.1655], ["Ga", 0.8333, 1.0, 0.1655], ["Ga", 0.6667, 0.1667, 0.1655], ["Ga", 0.8333, 0.5, 0.1655], ["Ga", 0.0, 0.8333, 0.1655], ["Ga", 1.0, 0.3333, 0.1655], ["N", 0.0, 0.5, 0.1791], ["N", 0.1667, 0.8333, 0.1791], ["N", 0.0, 0.0, 0.1791], ["N", 0.1667, 0.3333, 0.1791], ["N", 0.3333, 0.6667, 0.1791], ["N", 0.3333, 0.1667, 0.1791], ["N", 0.5, 0.5, 0.1791], ["N", 0.6667, 0.8333, 0.1791], ["N", 0.5, 0.0, 0.1791], ["N", 0.6667, 0.3333, 0.1791], ["N", 0.8333, 0.6667, 0.1791], ["N", 0.8333, 0.1667, 0.1791], ["Ga", 0.0, 0.5, 0.2206], ["Ga", 0.1667, 0.8333, 0.2206], ["Ga", 0.0, 0.0, 0.2206], ["Ga", 0.1667, 0.3333, 0.2206], ["Ga", 0.3333, 0.6667, 0.2206], ["Ga", 0.3333, 0.1667, 0.2206], ["Ga", 0.5, 0.5, 0.2206], ["Ga", 0.6667, 0.8333, 0.2206], ["Ga", 0.5, 0.0, 0.2206], ["Ga", 0.6667, 0.3333, 0.2206], ["Ga", 0.8333, 0.6667, 0.2206], ["Ga", 0.8333, 0.1667, 0.2206], ["N", 0.1667, 0.6667, 0.2342], ["N", 0.3333, 1.0, 0.2342], ["N", 0.1667, 0.1667, 0.2342], ["N", 0.3333, 0.5, 0.2342], ["N", 0.5, 0.8333, 0.2342], ["N", 0.5, 0.3333, 0.2342], ["N", 0.6667, 0.6667, 0.2342], ["N", 0.8333, 1.0, 0.2342], ["N", 0.6667, 0.1667, 0.2342], ["N", 0.8333, 0.5, 0.2342], ["N", 0.0, 0.8333, 0.2342], ["N", 1.0, 0.3333, 0.2342], ["H", 0.3333, 1.0, 0.2559], ["H", 0.1667, 0.1667, 0.2559], ["H", 0.3333, 0.5, 0.2559], ["H", 0.5, 0.8333, 0.2559], ["H", 0.6667, 0.6667, 0.2559], ["H", 0.6667, 0.1667, 0.2559], ["H", 0.8333, 0.5, 0.2559], ["H", 0.0, 0.8333, 0.2559], ["H", 1.0, 0.3333, 0.2559], ["O", 0.3296, 0.8821, 0.8028], ["Zr", 0.2481, 0.3181, 0.7688], ["O", 0.4904, 0.0392, 0.7449], ["O", 0.1628, 0.1157, 0.9019], ["O", 0.8153, 0.2587, 0.8555], ["Zr", 0.0623, 0.6793, 0.9266], ["O", 0.4712, 0.398, 0.9109], ["Zr", 0.8019, 0.0952, 0.8788], ["O", 0.4555, 0.6839, 0.6819], ["O", 0.8204, 0.665, 0.9617], ["Zr", 0.6825, 0.1854, 0.6595], ["O", 0.0841, 0.6329, 0.7662], ["O", 0.8428, 0.2007, 0.9614], ["O", 0.6424, 0.992, 0.6787], ["Zr", 0.2439, 0.8337, 0.7617], ["Zr", 0.5891, 0.634, 0.7017], ["Zr", 0.6696, 0.7513, 0.877], ["O", 0.0092, 0.9942, 0.9605], ["O", 0.5339, 0.7658, 0.7994], ["Zr", 0.4839, 0.8217, 0.9369], ["O", 0.5214, 0.4992, 0.9625], ["O", 0.8061, 0.5713, 0.7486], ["O", 0.499, 0.0942, 0.8557], ["Zr", 0.366, 0.4833, 0.9345], ["O", 0.1443, 0.2381, 0.8029], ["O", 0.3142, 0.1646, 0.6348], ["Sc", 0.8499, 0.4185, 0.8845], ["Zr", 0.9735, 0.267, 0.7095], ["Zr", 0.6751, 0.175, 0.9375], ["O", 0.1208, 0.0214, 0.8385], ["Zr", 0.4532, 0.8342, 0.6526], ["O", 0.5378, 0.202, 0.6858], ["O", 0.2317, 0.9322, 0.7249], ["O", 0.6297, 0.0754, 0.8015], ["Sc", 0.7, 0.1919, 0.7596], ["O", 0.8403, 0.3406, 0.7925], ["O", 0.5153, 0.0207, 0.6333], ["O", 0.9978, 0.649, 0.6941], ["O", 0.322, 0.6387, 0.6337], ["O", 0.8602, 0.6529, 0.6326], ["O", 0.064, 0.5641, 0.8913], ["O", 0.7464, 0.0914, 0.7317], ["O", 0.7057, 0.5325, 0.6899], ["O", 0.8155, 0.1523, 0.635], ["O", 0.9705, 0.1148, 0.6841], ["O", 0.2909, 0.1686, 0.6889], ["Zr", 0.4765, 0.2543, 0.8824], ["Zr", 0.6856, 0.2528, 0.8235], ["Sc", 0.0317, 0.3539, 0.9386], ["O", 0.3697, 0.6519, 0.9617], ["O", 0.8301, 0.9437, 0.9031], ["O", 0.9093, 0.3763, 0.7381], ["Zr", 0.5575, 0.4713, 0.8277], ["O", 0.1965, 0.4341, 0.911], ["Sc", 0.2507, 0.5805, 0.879], ["O", 0.6328, 0.3111, 0.7368], ["O", 0.1732, 0.3109, 0.638], ["O", 0.4713, 0.4697, 0.635], ["O", 0.8447, 0.7849, 0.861], ["O", 0.223, 0.8211, 0.6406], ["O", 0.6374, 0.3161, 0.6351], ["O", 0.7571, 0.7964, 0.6816], ["Zr", 0.4561, 0.6536, 0.765], ["Zr", 0.51, 0.893, 0.8234], ["O", 0.7005, 0.6678, 0.9138], ["O", 0.0142, 0.8395, 0.9161], ["Zr", 0.1728, 0.2487, 0.844], ["O", 0.5181, 0.5322, 0.7409], ["O", 0.0086, 0.6756, 0.8248], ["O", 0.6314, 0.8394, 0.6332], ["O", 0.6644, 0.3285, 0.9618], ["Sc", 0.8712, 0.7113, 0.6699], ["O", 0.9819, 0.1235, 0.8637], ["Zr", 0.2004, 0.0338, 0.9362], ["O", 0.3849, 0.0849, 0.9098], ["Zr", 0.1586, 0.8655, 0.8257], ["O", 0.6607, 0.9244, 0.8558], ["O", 0.9681, 0.9977, 0.6329], ["O", 0.3796, 0.2987, 0.8502], ["Zr", 0.1782, 0.8263, 0.6842], ["O", 0.3826, 0.8765, 0.6897], ["O", 0.4422, 0.4589, 0.7916], ["Sc", 0.9275, 0.6617, 0.7863], ["O", 0.6595, 0.3912, 0.8549], ["O", 0.8584, 0.5462, 0.9164], ["O", 0.0912, 0.8614, 0.7836], ["O", 0.8613, 0.2592, 0.9097], ["O", 0.3707, 0.2467, 0.7514], ["Zr", 0.8255, 0.4739, 0.7139], ["O", 0.146, 0.4182, 0.6909], ["Zr", 0.4696, 0.3121, 0.6602], ["Zr", 0.5553, 0.9242, 0.7202], ["O", 0.1989, 0.4333, 0.8512], ["O", 0.5252, 0.0033, 0.9614], ["O", 0.5989, 0.0002, 0.9084], ["O", 0.0333, 0.523, 0.9574], ["O", 0.6531, 0.3073, 0.9076], ["O", 0.2512, 0.5051, 0.7699], ["O", 0.5656, 0.3031, 0.7994], ["O", 0.3212, 0.1735, 0.963], ["Zr", 0.6654, 0.4839, 0.9341], ["O", 0.0708, 0.2716, 0.7467], ["O", 0.5381, 0.6026, 0.8521], ["O", 0.2977, 0.7842, 0.9164], ["O", 0.6063, 0.7823, 0.7328], ["O", 0.1881, 0.3543, 0.9615], ["O", 0.8354, 0.3195, 0.6864], ["Zr", 0.3039, 0.4879, 0.6633], ["O", 0.365, 0.7796, 0.8557], ["O", 0.3762, 0.7676, 0.747], ["O", 0.4276, 0.4369, 0.687], ["O", 0.1676, 0.8426, 0.9588], ["O", 0.0638, 0.9085, 0.6736], ["O", 0.7188, 0.5768, 0.7994], ["Sc", 0.0345, 0.4322, 0.7712], ["Zr", 0.4072, 0.1424, 0.7218], ["Zr", 0.3742, 0.9292, 0.8834], ["O", 0.4595, 0.6684, 0.9079], ["Zr", 0.0211, 0.9518, 0.8768], ["O", 0.6712, 0.8435, 0.9591], ["Zr", 0.1274, 0.1126, 0.6614], ["Zr", 0.6024, 0.4386, 0.7654], ["O", 0.183, 0.8815, 0.8713], ["Zr", 0.8378, 0.836, 0.9388], ["Sc", 0.7986, 0.969, 0.6581]]}, "structure_after_r2scan": {"lattice_angstrom": [[9.567, 5.524, 0.0], [-9.567, 5.524, 0.0], [0.0, 0.0, 47.087]], "sites_fractional": [["Ga", 0.9945, 0.4969, 0.5897], ["Ga", 0.171, 0.8312, 0.602], ["Ga", 0.992, 0.9944, 0.5947], ["Ga", 0.1663, 0.327, 0.5984], ["Ga", 0.3268, 0.6577, 0.5942], ["Ga", 0.3276, 0.1637, 0.5958], ["Ga", 0.496, 0.4965, 0.5966], ["Ga", 0.6577, 0.8301, 0.5954], ["Ga", 0.4991, 0.004, 0.5942], ["Ga", 0.6594, 0.3304, 0.5957], ["Ga", 0.8339, 0.6665, 0.596], ["Ga", 0.828, 0.161, 0.5963], ["N", 0.162, 0.6652, 0.583], ["N", 0.3277, 0.9966, 0.5831], ["N", 0.1606, 0.1627, 0.5822], ["N", 0.3281, 0.493, 0.582], ["N", 0.4904, 0.8301, 0.5816], ["N", 0.4949, 0.3301, 0.5818], ["N", 0.6642, 0.6647, 0.583], ["N", 0.8259, 0.9958, 0.5814], ["N", 0.6669, 0.1687, 0.5815], ["N", 0.8272, 0.4948, 0.5816], ["N", 0.0057, 0.8327, 0.5835], ["N", 0.9992, 0.3301, 0.5837], ["Ga", 0.1676, 0.6692, 0.5407], ["Ga", 0.3316, 0.9991, 0.5415], ["Ga", 0.1662, 0.1665, 0.541], ["Ga", 0.3327, 0.4983, 0.5409], ["Ga", 0.4993, 0.8334, 0.5405], ["Ga", 0.499, 0.3329, 0.5408], ["Ga", 0.6661, 0.6663, 0.5413], ["Ga", 0.8323, 0.9993, 0.5405], ["Ga", 0.6669, 0.1672, 0.5406], ["Ga", 0.8308, 0.4992, 0.54], ["Ga", 0.0023, 0.8337, 0.5418], ["Ga", 0.0005, 0.3311, 0.5409], ["N", 0.0, 0.5, 0.5271], ["N", 0.1667, 0.8333, 0.5271], ["N", 0.0, 0.0, 0.5271], ["N", 0.1667, 0.3333, 0.5271], ["N", 0.3333, 0.6667, 0.5271], ["N", 0.3333, 0.1667, 0.5271], ["N", 0.5, 0.5, 0.5271], ["N", 0.6667, 0.8333, 0.5271], ["N", 0.5, 0.0, 0.5271], ["N", 0.6667, 0.3333, 0.5271], ["N", 0.8333, 0.6667, 0.5271], ["N", 0.8333, 0.1667, 0.5271], ["Ga", 0.0, 0.5, 0.4856], ["Ga", 0.1667, 0.8333, 0.4856], ["Ga", 0.0, 0.0, 0.4856], ["Ga", 0.1667, 0.3333, 0.4856], ["Ga", 0.3333, 0.6667, 0.4856], ["Ga", 0.3333, 0.1667, 0.4856], ["Ga", 0.5, 0.5, 0.4856], ["Ga", 0.6667, 0.8333, 0.4856], ["Ga", 0.5, 0.0, 0.4856], ["Ga", 0.6667, 0.3333, 0.4856], ["Ga", 0.8333, 0.6667, 0.4856], ["Ga", 0.8333, 0.1667, 0.4856], ["N", 0.1667, 0.6667, 0.472], ["N", 0.3333, 1.0, 0.472], ["N", 0.1667, 0.1667, 0.472], ["N", 0.3333, 0.5, 0.472], ["N", 0.5, 0.8333, 0.472], ["N", 0.5, 0.3333, 0.472], ["N", 0.6667, 0.6667, 0.472], ["N", 0.8333, 1.0, 0.472], ["N", 0.6667, 0.1667, 0.472], ["N", 0.8333, 0.5, 0.472], ["N", 0.0, 0.8333, 0.472], ["N", 1.0, 0.3333, 0.472], ["Ga", 0.1667, 0.6667, 0.4304], ["Ga", 0.3333, 1.0, 0.4304], ["Ga", 0.1667, 0.1667, 0.4304], ["Ga", 0.3333, 0.5, 0.4304], ["Ga", 0.5, 0.8333, 0.4304], ["Ga", 0.5, 0.3333, 0.4304], ["Ga", 0.6667, 0.6667, 0.4304], ["Ga", 0.8333, 1.0, 0.4304], ["Ga", 0.6667, 0.1667, 0.4304], ["Ga", 0.8333, 0.5, 0.4304], ["Ga", 0.0, 0.8333, 0.4304], ["Ga", 1.0, 0.3333, 0.4304], ["N", 0.0, 0.5, 0.4168], ["N", 0.1667, 0.8333, 0.4168], ["N", 0.0, 0.0, 0.4168], ["N", 0.1667, 0.3333, 0.4168], ["N", 0.3333, 0.6667, 0.4168], ["N", 0.3333, 0.1667, 0.4168], ["N", 0.5, 0.5, 0.4168], ["N", 0.6667, 0.8333, 0.4168], ["N", 0.5, 0.0, 0.4168], ["N", 0.6667, 0.3333, 0.4168], ["N", 0.8333, 0.6667, 0.4168], ["N", 0.8333, 0.1667, 0.4168], ["Ga", 0.0, 0.5, 0.3752], ["Ga", 0.1667, 0.8333, 0.3752], ["Ga", 0.0, 0.0, 0.3752], ["Ga", 0.1667, 0.3333, 0.3752], ["Ga", 0.3333, 0.6667, 0.3752], ["Ga", 0.3333, 0.1667, 0.3752], ["Ga", 0.5, 0.5, 0.3752], ["Ga", 0.6667, 0.8333, 0.3752], ["Ga", 0.5, 0.0, 0.3752], ["Ga", 0.6667, 0.3333, 0.3752], ["Ga", 0.8333, 0.6667, 0.3752], ["Ga", 0.8333, 0.1667, 0.3752], ["N", 0.1667, 0.6667, 0.3616], ["N", 0.3333, 1.0, 0.3616], ["N", 0.1667, 0.1667, 0.3616], ["N", 0.3333, 0.5, 0.3616], ["N", 0.5, 0.8333, 0.3616], ["N", 0.5, 0.3333, 0.3616], ["N", 0.6667, 0.6667, 0.3616], ["N", 0.8333, 1.0, 0.3616], ["N", 0.6667, 0.1667, 0.3616], ["N", 0.8333, 0.5, 0.3616], ["N", 0.0, 0.8333, 0.3616], ["N", 1.0, 0.3333, 0.3616], ["H", 0.3333, 1.0, 0.34], ["H", 0.1667, 0.1667, 0.34], ["H", 0.3333, 0.5, 0.34], ["H", 0.5, 0.8333, 0.34], ["H", 0.6667, 0.6667, 0.34], ["H", 0.6667, 0.1667, 0.34], ["H", 0.8333, 0.5, 0.34], ["H", 0.0, 0.8333, 0.34], ["H", 1.0, 0.3333, 0.34], ["Ga", 0.0072, 0.5066, 0.9976], ["Ga", 0.1705, 0.8376, 0.9982], ["Ga", 0.0054, 0.0041, 0.0], ["Ga", 0.1737, 0.3366, 0.0003], ["Ga", 0.3382, 0.6651, 0.0003], ["Ga", 0.3373, 0.1719, 0.0008], ["Ga", 0.5068, 0.5034, 0.0013], ["Ga", 0.6687, 0.8371, 0.9993], ["Ga", 0.5037, 0.0039, 0.0008], ["Ga", 0.6697, 0.336, 0.0012], ["Ga", 0.8359, 0.6698, 0.0006], ["Ga", 0.8379, 0.1726, 0.0002], ["N", 0.1726, 0.6711, 0.0123], ["N", 0.3362, 0.0024, 0.0133], ["N", 0.1686, 0.1694, 0.0143], ["N", 0.339, 0.5015, 0.0144], ["N", 0.5027, 0.8356, 0.0135], ["N", 0.5045, 0.3363, 0.0146], ["N", 0.6707, 0.6728, 0.0141], ["N", 0.8367, 0.0041, 0.0128], ["N", 0.6704, 0.1697, 0.0142], ["N", 0.8399, 0.5036, 0.0129], ["N", 0.0041, 0.8359, 0.0135], ["N", 0.0063, 0.3402, 0.0129], ["Ga", 0.1672, 0.6674, 0.0543], ["Ga", 0.3332, 0.9998, 0.0548], ["Ga", 0.1666, 0.167, 0.0553], ["Ga", 0.3339, 0.5, 0.0554], ["Ga", 0.5005, 0.8335, 0.055], ["Ga", 0.5003, 0.3335, 0.0555], ["Ga", 0.6672, 0.6678, 0.0552], ["Ga", 0.8338, 0.0004, 0.0546], ["Ga", 0.6671, 0.1669, 0.0553], ["Ga", 0.8349, 0.5007, 0.0547], ["Ga", 0.0009, 0.8338, 0.0548], ["Ga", 0.0011, 0.3349, 0.0546], ["N", 0.0, 0.5, 0.0687], ["N", 0.1667, 0.8333, 0.0687], ["N", 0.0, 0.0, 0.0687], ["N", 0.1667, 0.3333, 0.0687], ["N", 0.3333, 0.6667, 0.0687], ["N", 0.3333, 0.1667, 0.0687], ["N", 0.5, 0.5, 0.0687], ["N", 0.6667, 0.8333, 0.0687], ["N", 0.5, 0.0, 0.0687], ["N", 0.6667, 0.3333, 0.0687], ["N", 0.8333, 0.6667, 0.0687], ["N", 0.8333, 0.1667, 0.0687], ["Ga", 0.0, 0.5, 0.1103], ["Ga", 0.1667, 0.8333, 0.1103], ["Ga", 0.0, 0.0, 0.1103], ["Ga", 0.1667, 0.3333, 0.1103], ["Ga", 0.3333, 0.6667, 0.1103], ["Ga", 0.3333, 0.1667, 0.1103], ["Ga", 0.5, 0.5, 0.1103], ["Ga", 0.6667, 0.8333, 0.1103], ["Ga", 0.5, 0.0, 0.1103], ["Ga", 0.6667, 0.3333, 0.1103], ["Ga", 0.8333, 0.6667, 0.1103], ["Ga", 0.8333, 0.1667, 0.1103], ["N", 0.1667, 0.6667, 0.1239], ["N", 0.3333, 1.0, 0.1239], ["N", 0.1667, 0.1667, 0.1239], ["N", 0.3333, 0.5, 0.1239], ["N", 0.5, 0.8333, 0.1239], ["N", 0.5, 0.3333, 0.1239], ["N", 0.6667, 0.6667, 0.1239], ["N", 0.8333, 1.0, 0.1239], ["N", 0.6667, 0.1667, 0.1239], ["N", 0.8333, 0.5, 0.1239], ["N", 0.0, 0.8333, 0.1239], ["N", 1.0, 0.3333, 0.1239], ["Ga", 0.1667, 0.6667, 0.1655], ["Ga", 0.3333, 1.0, 0.1655], ["Ga", 0.1667, 0.1667, 0.1655], ["Ga", 0.3333, 0.5, 0.1655], ["Ga", 0.5, 0.8333, 0.1655], ["Ga", 0.5, 0.3333, 0.1655], ["Ga", 0.6667, 0.6667, 0.1655], ["Ga", 0.8333, 1.0, 0.1655], ["Ga", 0.6667, 0.1667, 0.1655], ["Ga", 0.8333, 0.5, 0.1655], ["Ga", 0.0, 0.8333, 0.1655], ["Ga", 1.0, 0.3333, 0.1655], ["N", 0.0, 0.5, 0.1791], ["N", 0.1667, 0.8333, 0.1791], ["N", 0.0, 0.0, 0.1791], ["N", 0.1667, 0.3333, 0.1791], ["N", 0.3333, 0.6667, 0.1791], ["N", 0.3333, 0.1667, 0.1791], ["N", 0.5, 0.5, 0.1791], ["N", 0.6667, 0.8333, 0.1791], ["N", 0.5, 0.0, 0.1791], ["N", 0.6667, 0.3333, 0.1791], ["N", 0.8333, 0.6667, 0.1791], ["N", 0.8333, 0.1667, 0.1791], ["Ga", 0.0, 0.5, 0.2206], ["Ga", 0.1667, 0.8333, 0.2206], ["Ga", 0.0, 0.0, 0.2206], ["Ga", 0.1667, 0.3333, 0.2206], ["Ga", 0.3333, 0.6667, 0.2206], ["Ga", 0.3333, 0.1667, 0.2206], ["Ga", 0.5, 0.5, 0.2206], ["Ga", 0.6667, 0.8333, 0.2206], ["Ga", 0.5, 0.0, 0.2206], ["Ga", 0.6667, 0.3333, 0.2206], ["Ga", 0.8333, 0.6667, 0.2206], ["Ga", 0.8333, 0.1667, 0.2206], ["N", 0.1667, 0.6667, 0.2342], ["N", 0.3333, 1.0, 0.2342], ["N", 0.1667, 0.1667, 0.2342], ["N", 0.3333, 0.5, 0.2342], ["N", 0.5, 0.8333, 0.2342], ["N", 0.5, 0.3333, 0.2342], ["N", 0.6667, 0.6667, 0.2342], ["N", 0.8333, 1.0, 0.2342], ["N", 0.6667, 0.1667, 0.2342], ["N", 0.8333, 0.5, 0.2342], ["N", 0.0, 0.8333, 0.2342], ["N", 1.0, 0.3333, 0.2342], ["H", 0.3333, 1.0, 0.2559], ["H", 0.1667, 0.1667, 0.2559], ["H", 0.3333, 0.5, 0.2559], ["H", 0.5, 0.8333, 0.2559], ["H", 0.6667, 0.6667, 0.2559], ["H", 0.6667, 0.1667, 0.2559], ["H", 0.8333, 0.5, 0.2559], ["H", 0.0, 0.8333, 0.2559], ["H", 1.0, 0.3333, 0.2559], ["O", 0.3256, 0.8835, 0.8028], ["Zr", 0.243, 0.3206, 0.7686], ["O", 0.4855, 0.0408, 0.7451], ["O", 0.1529, 0.1167, 0.9027], ["O", 0.8105, 0.2613, 0.8557], ["Zr", 0.0619, 0.6821, 0.9265], ["O", 0.4706, 0.4027, 0.9107], ["Zr", 0.7985, 0.098, 0.8788], ["O", 0.4522, 0.686, 0.6817], ["O", 0.8189, 0.6672, 0.9616], ["Zr", 0.6785, 0.1866, 0.6596], ["O", 0.0797, 0.639, 0.766], ["O", 0.8434, 0.2038, 0.9613], ["O", 0.6391, 0.994, 0.6787], ["Zr", 0.2423, 0.8385, 0.7618], ["Zr", 0.5853, 0.636, 0.7016], ["Zr", 0.6656, 0.755, 0.8771], ["O", 0.0069, 0.9945, 0.9606], ["O", 0.5294, 0.7686, 0.7993], ["Zr", 0.4841, 0.827, 0.9366], ["O", 0.5198, 0.5007, 0.9624], ["O", 0.8008, 0.5744, 0.7478], ["O", 0.4965, 0.0976, 0.8554], ["Zr", 0.3664, 0.4881, 0.9343], ["O", 0.138, 0.244, 0.8028], ["O", 0.3127, 0.1668, 0.6349], ["Sc", 0.8499, 0.4226, 0.8844], ["Zr", 0.9695, 0.2702, 0.7093], ["Zr", 0.6761, 0.1799, 0.9374], ["O", 0.1193, 0.0279, 0.8384], ["Zr", 0.4494, 0.8363, 0.6526], ["O", 0.5359, 0.206, 0.6858], ["O", 0.2286, 0.9343, 0.7246], ["O", 0.6247, 0.0792, 0.8015], ["Sc", 0.6954, 0.194, 0.7599], ["O", 0.8373, 0.3424, 0.7924], ["O", 0.5132, 0.022, 0.6331], ["O", 0.9923, 0.6504, 0.694], ["O", 0.3205, 0.6411, 0.6334], ["O", 0.8632, 0.654, 0.6326], ["O", 0.0624, 0.5673, 0.891], ["O", 0.7409, 0.0941, 0.7316], ["O", 0.7006, 0.5338, 0.6891], ["O", 0.8129, 0.1551, 0.635], ["O", 0.9685, 0.118, 0.6839], ["O", 0.2886, 0.1719, 0.6888], ["Zr", 0.4759, 0.2604, 0.882], ["Zr", 0.6826, 0.2568, 0.8235], ["Sc", 0.032, 0.3562, 0.9382], ["O", 0.3697, 0.6573, 0.9614], ["O", 0.8247, 0.9456, 0.9033], ["O", 0.905, 0.3799, 0.7377], ["Zr", 0.5537, 0.4752, 0.8273], ["O", 0.1977, 0.4405, 0.9109], ["Sc", 0.2489, 0.5849, 0.8786], ["O", 0.6278, 0.3129, 0.7368], ["O", 0.172, 0.3133, 0.6379], ["O", 0.4707, 0.4724, 0.6348], ["O", 0.8414, 0.7904, 0.861], ["O", 0.222, 0.8229, 0.6406], ["O", 0.6351, 0.3173, 0.635], ["O", 0.7539, 0.7981, 0.6815], ["Zr", 0.4521, 0.6561, 0.765], ["Zr", 0.5071, 0.8963, 0.8234], ["O", 0.6996, 0.6696, 0.9135], ["O", 0.0127, 0.841, 0.9158], ["Zr", 0.1685, 0.2511, 0.8438], ["O", 0.5109, 0.5325, 0.7404], ["O", 0.0025, 0.6832, 0.8237], ["O", 0.6296, 0.8419, 0.6332], ["O", 0.6659, 0.3324, 0.9619], ["Sc", 0.8685, 0.714, 0.6698], ["O", 0.9779, 0.126, 0.8635], ["Zr", 0.1963, 0.0349, 0.9361], ["O", 0.3783, 0.0892, 0.9087], ["Zr", 0.1554, 0.871, 0.8253], ["O", 0.6574, 0.9279, 0.8556], ["O", 0.9654, 0.998, 0.633], ["O", 0.3767, 0.3038, 0.8502], ["Zr", 0.1742, 0.8273, 0.6845], ["O", 0.3801, 0.8793, 0.6895], ["O", 0.4372, 0.4617, 0.7912], ["Sc", 0.9229, 0.672, 0.7852], ["O", 0.6565, 0.3958, 0.8543], ["O", 0.8582, 0.5478, 0.9168], ["O", 0.0915, 0.8706, 0.7831], ["O", 0.8607, 0.2638, 0.9095], ["O", 0.3645, 0.2465, 0.7515], ["Zr", 0.8188, 0.4741, 0.7135], ["O", 0.1407, 0.4218, 0.6901], ["Zr", 0.4687, 0.3163, 0.6603], ["Zr", 0.5507, 0.9258, 0.7202], ["O", 0.1955, 0.4369, 0.8511], ["O", 0.5264, 0.0074, 0.9614], ["O", 0.5975, 0.0065, 0.9083], ["O", 0.0339, 0.5248, 0.9573], ["O", 0.6514, 0.3104, 0.9074], ["O", 0.2467, 0.5087, 0.7696], ["O", 0.5641, 0.3089, 0.7992], ["O", 0.3216, 0.1722, 0.9628], ["Zr", 0.6646, 0.4864, 0.934], ["O", 0.0678, 0.2768, 0.746], ["O", 0.5357, 0.6073, 0.8518], ["O", 0.2972, 0.7895, 0.9161], ["O", 0.6027, 0.7845, 0.7326], ["O", 0.1884, 0.3571, 0.9614], ["O", 0.8317, 0.3218, 0.686], ["Zr", 0.3, 0.4906, 0.6632], ["O", 0.3628, 0.7835, 0.8558], ["O", 0.3726, 0.7699, 0.7467], ["O", 0.4229, 0.4391, 0.6867], ["O", 0.1649, 0.8433, 0.9589], ["O", 0.061, 0.9103, 0.6737], ["O", 0.7133, 0.5823, 0.7985], ["Sc", 0.0312, 0.4381, 0.7709], ["Zr", 0.404, 0.1453, 0.7218], ["Zr", 0.3707, 0.9338, 0.8831], ["O", 0.463, 0.6752, 0.9079], ["Zr", 0.0179, 0.9543, 0.8767], ["O", 0.6706, 0.845, 0.9591], ["Zr", 0.1252, 0.1144, 0.6617], ["Zr", 0.5977, 0.4421, 0.7652], ["O", 0.1793, 0.8851, 0.8707], ["Zr", 0.8354, 0.8375, 0.9386], ["Sc", 0.796, 0.9715, 0.6584]]}, "definitions": "The barrier for holes is the channel's valence edge less the insulator's, and that for electrons is the insulator's conduction edge less the channel's. By our own rule, the glass's valence edge passes over one filled level for every 20 anions, which in oxides usually puts it 0.2 to 0.7 eV under the highest, and with nitrogen can put it further. Its conduction edge passes over up to as many empty levels that are spread over fewer than ten atoms.", "run_times": ["r²SCAN and HSE06 on the channel's crystal (4 atoms): 11 s on 16 vCPUs (Intel Xeon).", "melt, quench and vibrations of the glass with PET-MAD, 6 runs (87 atoms): 1,671 to 1,768 s each on 4 vCPUs (AMD EPYC).", "r²SCAN relaxation of the glass in the DFT code, 6 runs (87 atoms): 64 to 250 s each on 16 vCPUs (AMD EPYC, Intel Xeon).", "levels of the glass in the DFT code, once with HSE06 and twice with dielectric-dependent PBE0, 6 runs (87 atoms): 143 to 413 s each on 16 vCPUs (AMD EPYC).", "melt and quench of the insulator on the channel with PET-MAD, 10 runs (293 atoms): 1,085 to 1,841 s each on 16 vCPUs (AMD EPYC, Intel Xeon).", "r²SCAN relaxation of the stack in the DFT code, 10 runs (383 atoms): 348 to 1,406 s each on 16 vCPUs (AMD EPYC, Intel Xeon)."]}